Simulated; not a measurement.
{"formula": "MgCuP", "space_group": "Pnma", "property": "point defect", "of": {"defect": "Mg on Cu's site"}, "method": {"name": "r²SCAN supercell at one k-point, searched from several starting structures in PBEsol, corrected for its size, and set against HSE06's band edges", "program": "VASP 6.6.1, with our DFT code for the band edges and the permittivity, and pydefect 0.10.1 for the correction", "known_error": "This sort of defect wasn't checked systematically, but donors' levels deeper than 0.1 eV were 0.4 eV from measured ones on average, and anion vacancies' 0.6 eV; formation energies were 0.5 eV off for Schottky and Frenkel pairs, nearly all in halides, and a like calculation of neutral oxygen vacancies was 0.8 eV off."}, "notes": ["Charges from +1 to −1 were calculated, in a supercell of 48 atoms whose images lie 9.6 Å apart. There, at one mean-value k-point, away from Γ, VASP relaxed eight defect structures with PBEsol, and then, with r²SCAN, the best at each charge that the defect held. A relaxation stops, often at its first step in the second functional, once it is predicted to gain under 4 meV more in the first or 8 meV in the second, and that gain is counted. One that runs out of steps may have up to 50 meV left. The size correction (after Kumagai and Oba) uses a static permittivity of 20 to 23 by axis.", "Aligned by the mean electrostatic potential, HSE06's valence-band top lies 0.41 eV below r²SCAN's, and its conduction-band bottom 0.12 eV below r²SCAN's, whose gap is 0.21 eV with the supercell's settings. Unless it is said below, a deep level stays put while those edges move, so its depth changes by that edge's shift.", "Only the nearest neighbours are listed, so longer bonds may be left out."], "caution": "Some of these results are doubtful; see the notes after them.", "structure": {"cell": {"a": 6.494, "b": 3.824, "c": 7.089}, "sites": [["Mg", "4c", 0.0311, 0.25, 0.1802], ["Cu", "4c", 0.1253, 0.25, 0.5615], ["P", "4c", 0.2537, 0.25, 0.8785]], "relaxed_in": "r²SCAN", "starting_structure": "a calculated one from the Materials Project"}, "values": {"host_band_gap_eV": 0.49, "stable_charges": [1, 0], "further_charges_may_be_stable": true, "transition_levels": [{"charges": "+1/0", "above_valence_band_eV": 0.48, "below_conduction_band_eV": 0.01, "kind": "shallow donor"}], "formation_energy_with_fermi_level_at_valence_band_top_eV": {"+1": 0.88, "0": 1.36}, "formation_energy_with_fermi_level_in_mid_gap_eV": 1.13, "growth_for_these_energies": {"favours_the_defect": "most", "chemical_potentials_from_elements_at_0_K_eV": {"Mg": -1.05, "Cu": 0.0}, "in_equilibrium_with": ["elemental Cu", "solid Mg₃P₂ from the Materials Project"]}, "opposite_growth": {"chemical_potentials_from_elements_at_0_K_eV": {"Mg": -1.17, "Cu": 0.0}, "in_equilibrium_with": ["solid Cu₂P from Alexandria"], "adds_to_formation_energy_eV": 0.11}}, "ground_state": {"method": "r²SCAN", "program": "our DFT code", "energy_above_hull_meV_per_atom": 0, "magnetic_order": "none"}, "notes_on_the_results": {"notes": ["The level (+1/0) is shallow: no deeper state of its electron was found by a search that began in PBEsol, and a hydrogen-like model with a calculated band mass of 0.34 free-electron masses binds it by under 0.01 eV.", "At a charge of +1, it has 4 P at 2.44 to 2.51 Å, 2 Cu at 2.74 Å and 3 Mg at 2.90 to 2.99 Å, where Cu had 4 P at 2.40 to 2.45 Å, 2 Cu at 2.66 Å and 3 Mg at 2.77 to 2.84 Å.", "At a charge of −1 the extra electrons spread widely from each of the search's usual starting structures that settled in PBEsol, whose conduction band lies too low. So four distorted starting structures were relaxed again at a k-point where that band lies 0.62 eV higher. None gave a settled structure with those electrons localised in the gap. A DX centre isn't ruled out.", "The remaining notes are on the crystal's structure and ground state.", "In r²SCAN, a gap as narrow as this crystal's is often half the real one, or less."]}, "run_times": {"this_property": ["Our DFT code, r²SCAN single point (12 atoms, 54 k-points): 8 s on 4 vCPUs (AMD EPYC).", "Our DFT code, HSE06 single point with band energies (12 atoms, 108 k-points, bands at 3 k-points): 89 s on 16 vCPUs (AMD EPYC).", "Our DFT code, r²SCAN single point with band energies (12 atoms, 108 k-points, bands at 4 k-points): 9 s on 4 vCPUs (AMD EPYC).", "Our DFT code, r²SCAN DFPT Γ-point phonons, permittivity and Born charges with their ground state (12 atoms, 128 k-points, 432-point k-mesh for the density and further k-points of its own for the field's response): 1.9 min on 16 vCPUs (AMD EPYC).", "pydefect, finite-size charge corrections, 7 runs: 2 to 3 s each on 4 vCPUs, summing to 16 s.", "Its runs, timed or not, include those on the perfect crystal, and any on an element, but not those behind its hull of competing phases."]}}